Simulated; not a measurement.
{"series": "Ions by the loss of H from MH3(vinyl), in the gas", "what_changes": "the central atom, M", "about": "These values are gathered from the members' own records, and the series may have further members that aren't given here. A pair of members is compared in the methods that have both. The methods disagree on it if two put it in opposite orders, each by more than any stated margin, and it's otherwise too close to tell if one is within that margin. Signs are counted likewise. A percentage is null where the mean size is within the margin. Agreement between methods doesn't show that they're right.", "quantities": [{"quantity": "the threshold at 0 K of dissociative attachment, with the electron on what is lost, in eV", "methods_and_checks": ["A threshold is the least energy that an electron has to bring for the parts at rest, with no barrier or resonance calculated, and a negative one means that the step gives out energy. Single points in PySCF, in a triple-zeta basis with diffuse functions (quadruple zeta for CCSD(T)), on ωB97X-D3(BJ) structures, with a shared spin–orbit shift and, unless the value is vertical, zero-point energy. A member may never have been made. Each ion has the lowest form that any start reached. Other isomers weren't searched for, and may lie lower. Thresholds of attachment aren't checked against measurements."], "members": [{"member": "e⁻ + SiH3(vinyl) → SiH2(vinyl) + H⁻", "ωB97M-V": 3.09, "PBE0-D3(BJ)": 3.03, "r²SCAN-D4": 2.92, "B2GP-PLYP-D3(BJ)": 3.25, "CCSD(T)": 3.12}, {"member": "e⁻ + GeH3(vinyl) → GeH2(vinyl) + H⁻", "ωB97M-V": 2.73, "PBE0-D3(BJ)": 2.78, "r²SCAN-D4": 2.68, "B2GP-PLYP-D3(BJ)": 2.95, "CCSD(T)": 2.82}, {"member": "e⁻ + SnH3(vinyl) → SnH2(vinyl) + H⁻", "ωB97M-V": 2.42, "PBE0-D3(BJ)": 2.48, "r²SCAN-D4": 2.37, "B2GP-PLYP-D3(BJ)": 2.6, "CCSD(T)": 2.48}], "agreement": {"margin": 0.05, "all methods": {"on_each_member's_sign": {"agree": 3, "disagree": 0}, "on_each_pair's_order": {"agree": 3, "disagree": 0}}, "PBE0-D3(BJ) against ωB97M-V": {"on_each_member's_sign": {"agree": 3, "disagree": 0}, "on_each_pair's_order": {"agree": 3, "disagree": 0}, "mean_difference": 0.0167, "mean_absolute_difference_as_percent_of_the_mean_size": 2.1, "mean_absolute_difference_in_changes_between_members_as_percent_of_their_mean_size": 17.9}, "r²SCAN-D4 against ωB97M-V": {"on_each_member's_sign": {"agree": 3, "disagree": 0}, "on_each_pair's_order": {"agree": 3, "disagree": 0}, "mean_difference": -0.09, "mean_absolute_difference_as_percent_of_the_mean_size": 3.3, "mean_absolute_difference_in_changes_between_members_as_percent_of_their_mean_size": 17.9}, "B2GP-PLYP-D3(BJ) against ωB97M-V": {"on_each_member's_sign": {"agree": 3, "disagree": 0}, "on_each_pair's_order": {"agree": 3, "disagree": 0}, "mean_difference": 0.187, "mean_absolute_difference_as_percent_of_the_mean_size": 6.8, "mean_absolute_difference_in_changes_between_members_as_percent_of_their_mean_size": 9.0}, "CCSD(T) against ωB97M-V": {"on_each_member's_sign": {"agree": 3, "disagree": 0}, "on_each_pair's_order": {"agree": 3, "disagree": 0}, "mean_difference": 0.06, "mean_absolute_difference_as_percent_of_the_mean_size": 2.2, "mean_absolute_difference_in_changes_between_members_as_percent_of_their_mean_size": 9.0}}}, {"quantity": "the threshold at 0 K of dissociative ionisation, in eV", "methods_and_checks": ["A threshold is the least energy that an electron has to bring for the parts at rest, with no barrier or resonance calculated, and a negative one means that the step gives out energy. Single points in PySCF, in a triple-zeta basis with diffuse functions (quadruple zeta for CCSD(T)), on ωB97X-D3(BJ) structures, with a shared spin–orbit shift and, unless the value is vertical, zero-point energy. A member may never have been made. Each ion has the lowest form that any start reached. Other isomers weren't searched for, and may lie lower. The check that follows covers only the members that are marked as within it. On 16 measured thresholds of dissociative ionisation (of halomethanes, three hydrides and three carbonyls), ωB97M-V is off by a mean of 0.25 eV (2.1%), which passes the limit of 3% that was set beforehand, as do its trends."], "members": [{"member": "e⁻ + SiH3(vinyl) → SiH2(vinyl)⁺ + H + 2 e⁻", "ωB97M-V": 10.88, "PBE0-D3(BJ)": 10.85, "r²SCAN-D4": 10.94, "B2GP-PLYP-D3(BJ)": 10.81, "CCSD(T)": 11.01}, {"member": "e⁻ + GeH3(vinyl) → GeH2(vinyl)⁺ + H + 2 e⁻", "ωB97M-V": 10.57, "PBE0-D3(BJ)": 10.52, "r²SCAN-D4": 10.63, "B2GP-PLYP-D3(BJ)": 10.51, "CCSD(T)": 10.71}, {"member": "e⁻ + SnH3(vinyl) → SnH2(vinyl)⁺ + H + 2 e⁻", "ωB97M-V": 10.16, "PBE0-D3(BJ)": 10.06, "r²SCAN-D4": 10.15, "B2GP-PLYP-D3(BJ)": 10.05, "CCSD(T)": 10.23}], "agreement": {"margin": 0.05, "all methods": {"on_each_member's_sign": {"agree": 3, "disagree": 0}, "on_each_pair's_order": {"agree": 3, "disagree": 0}}, "PBE0-D3(BJ) against ωB97M-V": {"on_each_member's_sign": {"agree": 3, "disagree": 0}, "on_each_pair's_order": {"agree": 3, "disagree": 0}, "mean_difference": -0.06, "mean_absolute_difference_as_percent_of_the_mean_size": 0.6, "mean_absolute_difference_in_changes_between_members_as_percent_of_their_mean_size": 9.7}, "r²SCAN-D4 against ωB97M-V": {"on_each_member's_sign": {"agree": 3, "disagree": 0}, "on_each_pair's_order": {"agree": 3, "disagree": 0}, "mean_difference": 0.0367, "mean_absolute_difference_as_percent_of_the_mean_size": 0.4, "mean_absolute_difference_in_changes_between_members_as_percent_of_their_mean_size": 9.7}, "B2GP-PLYP-D3(BJ) against ωB97M-V": {"on_each_member's_sign": {"agree": 3, "disagree": 0}, "on_each_pair's_order": {"agree": 3, "disagree": 0}, "mean_difference": -0.08, "mean_absolute_difference_as_percent_of_the_mean_size": 0.8, "mean_absolute_difference_in_changes_between_members_as_percent_of_their_mean_size": 6.9}, "CCSD(T) against ωB97M-V": {"on_each_member's_sign": {"agree": 3, "disagree": 0}, "on_each_pair's_order": {"agree": 3, "disagree": 0}, "mean_difference": 0.113, "mean_absolute_difference_as_percent_of_the_mean_size": 1.1, "mean_absolute_difference_in_changes_between_members_as_percent_of_their_mean_size": 9.7}}}, {"quantity": "the threshold at 0 K of dissociative attachment, with the electron on what remains, in eV", "methods_and_checks": ["A threshold is the least energy that an electron has to bring for the parts at rest, with no barrier or resonance calculated, and a negative one means that the step gives out energy. Single points in PySCF, in a triple-zeta basis with diffuse functions (quadruple zeta for CCSD(T)), on ωB97X-D3(BJ) structures, with a shared spin–orbit shift and, unless the value is vertical, zero-point energy. A member may never have been made. Each ion has the lowest form that any start reached. Other isomers weren't searched for, and may lie lower. Thresholds of attachment aren't checked against measurements."], "members": [{"member": "e⁻ + SiH3(vinyl) → SiH2(vinyl)⁻ + H", "ωB97M-V": 2.49, "PBE0-D3(BJ)": 2.38, "r²SCAN-D4": 2.4, "B2GP-PLYP-D3(BJ)": 2.54, "CCSD(T)": 2.52}, {"member": "e⁻ + GeH3(vinyl) → GeH2(vinyl)⁻ + H", "ωB97M-V": 1.91, "PBE0-D3(BJ)": 1.86, "r²SCAN-D4": 1.84, "B2GP-PLYP-D3(BJ)": 1.95, "CCSD(T)": 1.97}, {"member": "e⁻ + SnH3(vinyl) → SnH2(vinyl)⁻ + H", "ωB97M-V": 1.32, "PBE0-D3(BJ)": 1.26, "r²SCAN-D4": 1.24, "B2GP-PLYP-D3(BJ)": 1.27, "CCSD(T)": 1.29}], "agreement": {"margin": 0.05, "all methods": {"on_each_member's_sign": {"agree": 3, "disagree": 0}, "on_each_pair's_order": {"agree": 3, "disagree": 0}}, "PBE0-D3(BJ) against ωB97M-V": {"on_each_member's_sign": {"agree": 3, "disagree": 0}, "on_each_pair's_order": {"agree": 3, "disagree": 0}, "mean_difference": -0.0733, "mean_absolute_difference_as_percent_of_the_mean_size": 3.8, "mean_absolute_difference_in_changes_between_members_as_percent_of_their_mean_size": 5.1}, "r²SCAN-D4 against ωB97M-V": {"on_each_member's_sign": {"agree": 3, "disagree": 0}, "on_each_pair's_order": {"agree": 3, "disagree": 0}, "mean_difference": -0.08, "mean_absolute_difference_as_percent_of_the_mean_size": 4.2, "mean_absolute_difference_in_changes_between_members_as_percent_of_their_mean_size": 1.7}, "B2GP-PLYP-D3(BJ) against ωB97M-V": {"on_each_member's_sign": {"agree": 3, "disagree": 0}, "on_each_pair's_order": {"agree": 3, "disagree": 0}, "mean_difference": 0.0133, "mean_absolute_difference_as_percent_of_the_mean_size": 2.4, "mean_absolute_difference_in_changes_between_members_as_percent_of_their_mean_size": 8.5}, "CCSD(T) against ωB97M-V": {"on_each_member's_sign": {"agree": 3, "disagree": 0}, "on_each_pair's_order": {"agree": 3, "disagree": 0}, "mean_difference": 0.02, "mean_absolute_difference_as_percent_of_the_mean_size": 2.1, "mean_absolute_difference_in_changes_between_members_as_percent_of_their_mean_size": 7.7}}}]}